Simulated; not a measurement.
{"formula": "La4RuSn2", "space_group": "C2/m", "property": "Mössbauer parameters", "of": {"nucleus": "99Ru"}, "method": {"name": "r²SCAN", "program": "dft", "known_error": "In our tests its isomer shifts missed 11 measured ones by 0.06 mm/s on average, of a range of 1.9."}, "notes": ["The parameters are for atoms at rest. Velocities are for the γ ray of 89.4 keV. The coupling is eQVzz, for the excited level's tabulated quadrupole moment Q of +231 mb (Stone, IAEA, INDC(NDS)-0833, 2021).", "The isomer shift is against Ru metal, from the density at the nucleus by a straight line that is fitted to the measured shifts of 11 sites. Four of those are complex ions, which we calculated in salts of our own choice. We haven't compared this nucleus's calculated couplings with measured ones.", "Spin–orbit coupling is left out, which can move the gradients at and beside Sn. In our tests it moved some heavy elements' by next to nothing, and Bi's in Bi₂Se₃ by over half.", "Where the asymmetry is near 1, the signs and Vzz's axis say little."], "values": {"sites": {"Ru": {"isomer_shift_mm_per_s": 0.27, "quadrupole_coupling_mm_per_s": 0.98, "Vzz_1e21_V_per_m2": 12.6, "asymmetry": 0.84, "Vzz_axis": "towards a neighbouring La"}}}, "structure": {"cell": {"a": 11.825, "b": 4.811, "c": 8.856, "beta": 120.77}, "sites": [["La", "4i", 0.0678, 0, 0.3434], ["La", "4i", 0.3283, 0, 0.9436], ["Ru", "2a", 0, 0, 0], ["Sn", "4i", 0.3561, 0, 0.3456]], "relaxed_in": "r²SCAN", "starting_structure": "a calculated one from the Alexandria database"}, "ground_state": {"method": "r²SCAN", "program": "dft", "energy_above_hull_meV_per_atom": 51, "magnetic_order": "none"}, "notes_on_the_results": {"notes": ["By Löwdin's projections, Ru's d orbitals hold 7.51 electrons, and dxy + dx²−y² − (dxz + dyz)/2 − dz² is +0.05, with z along the axis of Vzz. These counts move charge from anions to cations, so they compare only between sites with like neighbours, and to about 0.03 electron. A positive imbalance makes Vzz more positive, but uneven p orbitals, which aren't counted, often outweigh it."]}, "run_times": {"this_property": ["r²SCAN single point with electric field gradients, 2 runs (7 atoms): 21 s (945 k-points) and 37 s (1,920 k-points) on 16 vCPUs (AMD EPYC).", "r²SCAN single point (7 atoms, 400 k-points): 47 s on 4 vCPUs (AMD EPYC).", "Together these used 19 vCPU-minutes."]}}